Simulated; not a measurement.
{"formula": "LaRu2B2", "space_group": "Fddd", "property": "surface energy and work function", "of": {"face": "(0 0 1)", "termination": "Ru, with LaB2 at 1.15 Å beneath it as cut"}, "method": {"name": "r²SCAN on a slab", "program": "dft", "known_error": "In our r²SCAN tests, work functions were 0.2 eV too low on average and up to 0.7 (37 faces of 16 crystals), and five elements' mean surface energies within 21% of measurement; compounds' are untested."}, "notes": ["The surface stress is rough: in our test on one face of a metal, it went from 0.8 to 1.9 N/m with the mesh and the thickness.", "The cut breaks 13.4 La–B (3.08 Å), 13.4 La–Ru (3.53 Å), 13.4 Ru–B (2.14 Å), 13.4 Ru–Ru (2.77 to 2.82 Å) and 6.7 La–La (3.79 Å) bonds per nm², for the two new faces together.", "The slab is bare and stoichiometric. A learned potential (PET-OMat) chose its cut and starting positions, from which r²SCAN relaxed it. A reconstruction may have been missed, and no other thickness was tried."], "values": {"surface_energy_J_per_m2": 2.04, "work_function_eV": 3.34, "tensile_surface_stress_averaged_over_directions_N_per_m": 0.8, "outer_atoms_move_out_from_slab_middle_A": {"Ru": -0.26}}, "structure": {"origin_choice": 2, "cell": {"a": 6.502, "b": 9.17, "c": 10.144}, "sites": [["La", "8a", 0.125, 0.125, 0.125], ["Ru", "16g", 0.125, 0.125, 0.4883], ["B", "16f", 0.125, 0.4471, 0.125]], "relaxed_in": "r²SCAN", "starting_structure": "a calculated one from the Open Quantum Materials Database", "slab": {"atoms": 30, "thickness_A": 15.2, "surface_cell": {"a": 5.62, "b": 5.62, "gamma": 109.3}}}, "ground_state": {"method": "r²SCAN", "program": "dft", "energy_above_hull_meV_per_atom": 0, "magnetic_order": "none"}, "run_times": {"this_property": ["The learned potential PET-OMat, first guess at the structure, which DFT may not use (10 atoms): 9 s on 4 vCPUs (AMD EPYC).", "The learned potential PET-OMat, screening and relaxations of candidate slabs, 3 runs (at most 112 atoms): from 55 s (1 face) to 6.1 min (13 faces) on 16 vCPUs (AMD EPYC), summing to 8.7 min.", "r²SCAN relaxation in a fixed cell, 3 runs (30 atoms, cell with vacuum): from 30 s (36 k-points, 5 steps) to 51 s (49 k-points, 5 steps) on 16 vCPUs (AMD EPYC), summing to 2.1 min.", "r²SCAN single point, 6 runs: from 22 s (10 atoms, 1,215 k-points) to 67 s (30 atoms, 90 k-points, cell with vacuum) on 16 vCPUs (AMD EPYC), summing to 4.2 min.", "Together these used 4.0 vCPU-hours.", "These runs were for 3 cuts of its faces together."]}}